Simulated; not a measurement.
{"formula": "Li4SrN2", "space_group": "I4_1/amd", "property": "large polarons", "method": {"name": "r²SCAN, by Fröhlich's model and Feynman's solution of it, from the band masses, the Born charges and the vibrations at Γ", "program": "dft", "known_error": "In our tests on six simple semiconductors and halides, the electrons' coupling lay within 20% of the value that follows from measurements in five (listed by Devreese, arXiv:cond-mat/0004497) and was half of it in CuCl (whose measured phonon we took from memory), and holes, edges of d or f bands and compounds of Pb, Bi or Po weren't tested."}, "notes": ["Masses are in electron masses, at the polar phonons' energy from each band edge, and α is the Fröhlich coupling. The model leaves out short-range forces, which can trap a carrier whatever its α.", "Here k is in the reciprocal vectors of the cell that is given.", "The remaining notes are on the crystal's structure and ground state.", "The gap in r²SCAN is typically 20 to 30% too narrow, by our tests."], "caution": "Some of these results are doubtful; see the notes after them.", "structure": {"origin_choice": 2, "cell": {"a": 3.797, "c": 26.859}, "sites": [["Li", "8e", 0, 0.25, 0.3029], ["Li", "8e", 0, 0.25, 0.7711], ["Sr", "4a", 0, 0.75, 0.125], ["N", "8e", 0, 0.25, 0.0567]], "relaxed_in": "r²SCAN", "starting_structure": "a calculated one from the Materials Project"}, "values": {"electron_frohlich_coupling": 0.805, "electron_polaron_binding_meV": 46, "electron_polaron_mass_m_e": 0.36, "hole_frohlich_coupling": null, "hole_polaron_binding_meV": null, "hole_polaron_mass_m_e": null, "mean_longitudinal_polar_phonon_meV": 57}, "ground_state": {"method": "r²SCAN", "program": "dft", "energy_above_hull_meV_per_atom": 0, "magnetic_order": "none"}, "notes_on_the_results": {"notes": ["ε∞ is 5.58 and ε₀ is 11.8, and 1/ε∞ − 1/ε₀, as a mean over directions, is 0.0930. The longitudinal polar modes that screen most lie between 41 and 92 meV.", "Electrons, at Γ: the conductivity mass is 0.31, and α uses ⟨√m⟩² = 0.30. Summed over the polar modes, α is 0.81, and with a mean phonon of 57 meV the length √(ħ/2mω) is 14.9 Å. The polaron is bound by 46.2 meV, and its mass is 0.36.", "Holes, at the zone-boundary point k = (0.5, 0, 0.5): by our interpolation, one of their bands is flat, or curves the other way, in some direction, so no mass is given, and the model isn't applied.", "Each band within 0.12 eV of an edge is calculated out to 0.4 Å⁻¹ from it, and interpolated smoothly between the calculated directions. The conductivity mass is from the carriers' mean squared speed in those bands, by Boltzmann's weights. Their kT is set to two fifths of the phonons' energy, so that a parabolic band's current would be carried at that energy.", "For the coupling and the range of masses, a band is taken as a parabola in each direction, which understates α and the polaron's mass where it flattens further out. Where it doesn't reach the phonons' energy, the parabola is fitted where it comes nearest to that, and is rough. In the coupling, a split-off band counts by its Boltzmann factor at 300 K, or is left out if it's over 0.04 eV away and flat in some direction. A polaron's mass is the conductivity mass times the factor that Feynman's whole solution gives for the ellipsoid that best fits its band.", "With so narrow a calculated gap, ε∞ and a light band's mass can be far off, and the polarons' values with them."]}, "run_times": {"this_property": ["r²SCAN DFPT Γ-point phonons, permittivity and Born charges with their ground state (14 atoms, 81 k-points, further k-points of its own for the field's response): 2.4 min on 4 vCPUs (AMD EPYC).", "r²SCAN single point with band energies (14 atoms, 49 k-points, bands at 49 k-points): 9 s on 4 vCPUs (AMD EPYC).", "r²SCAN single point with band energies (14 atoms, 49 k-points, bands at 105 k-points): 6 s on 16 vCPUs (AMD EPYC).", "r²SCAN single point with band energies (14 atoms, 49 k-points, bands at 169 k-points): 55 s on 4 vCPUs (Intel Xeon).", "Together these used 16 vCPU-minutes."]}}